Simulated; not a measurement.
{"series": "Ta on Ba's site in different crystals", "what_changes": "the host, in order of its band gap", "about": "These values are gathered from the members' own records, and the series may have further members that aren't given here. A pair of members is compared in the methods that have both. The methods disagree on it if two put it in opposite orders, each by more than any stated margin, and it's otherwise too close to tell if one is within that margin. Signs are counted likewise. A percentage is null where the mean size is within the margin. Agreement between methods doesn't show that they're right.", "quantities": [{"quantity": "formation energy from the elements at 0 K, with the Fermi level in mid-gap, in eV", "methods_and_checks": ["The guest comes from its element at 0 K, and any atom that it replaces returns to its own, so no compound limits their chemical potentials. The Fermi level is in the middle of HSE06's gap, and each method has its own lowest charge there. The elements have r²SCAN's structures and magnetic orders in each method, but for weak moments and moves worth under 0.05 eV, and any change that r²SCAN found in a larger supercell is added in each. Unless it's noted otherwise, the r²SCAN and rev-vdW-DF2 values are VASP's, shifted by our DFT code's difference from it on single points in r²SCAN. The HSE06 value comes from the same code and supercells as its levels, with no dispersion forces. The rev-vdW-DF2 value comes from single points in VASP on r²SCAN's structures and spins, at each charge within 0.5 eV of the lowest in r²SCAN. HSE06's and rev-vdW-DF2's formation energies haven't been checked against measurements."], "members": [{"member": "BaTiO3 (P4mm)", "note": "HSE06's value rests on elemental Ta, and a hybrid is poorly suited to a metal with partly filled d bands. The host is probably unstable at 0 K.", "r²SCAN": -0.02, "HSE06": -0.27, "rev-vdW-DF2": 0.45}, {"member": "BaTiO3 (R3m)", "note": "HSE06's value rests on elemental Ta, and a hybrid is poorly suited to a metal with partly filled d bands.", "r²SCAN": 0.82, "HSE06": 0.68, "rev-vdW-DF2": 1.27}], "agreement": {"margin": 0.1, "all methods": {"on_each_member's_sign": {"agree": 1, "disagree": 1}, "on_each_pair's_order": {"agree": 1, "disagree": 0}}, "HSE06 against r²SCAN": {"on_each_member's_sign": {"agree": 1, "disagree": 0, "too_close_to_tell": 1}, "on_each_pair's_order": {"agree": 1, "disagree": 0}, "mean_difference": -0.195, "mean_absolute_difference_as_percent_of_the_mean_size": 46.4, "mean_absolute_difference_in_changes_between_members_as_percent_of_their_mean_size": 13.1}, "rev-vdW-DF2 against r²SCAN": {"on_each_member's_sign": {"agree": 1, "disagree": 0, "too_close_to_tell": 1}, "on_each_pair's_order": {"agree": 1, "disagree": 0}, "mean_difference": 0.46, "mean_absolute_difference_as_percent_of_the_mean_size": 109.5, "mean_absolute_difference_in_changes_between_members_as_percent_of_their_mean_size": 2.4}}}]}